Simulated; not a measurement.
{"formula": "Zn2As2O7", "space_group": "C2/c", "property": "point defect", "of": {"defect": "interstitial O"}, "method": {"name": "HSE06 supercell at one k-point, with the atoms held where r²SCAN left them after a search in PBEsol, and corrected for its size", "program": "VASP 6.6.1, with our DFT code for the band gap and the permittivities, and pydefect 0.10.1 for the correction", "known_error": "This sort of defect wasn't checked systematically, but donors' levels deeper than 0.1 eV were 0.3 eV from measured ones on average, and anion vacancies' 0.5 eV; it binds localised holes less deeply than our study in r²SCAN, by up to 2 eV in the widest gaps."}, "notes": ["Charges from +2 to −2 were calculated, in a supercell of 66 atoms whose images lie 8.4 Å apart. There, at one mean-value k-point, away from Γ, VASP relaxed 18 defect structures with PBEsol, and then, with r²SCAN, the best at each charge that the defect held. A relaxation stops, often at its first step in the second functional, once it is predicted to gain under 4 meV more in the first or 8 meV in the second, and that gain is counted. One that runs out of steps may have up to 50 meV left. The size correction (after Kumagai and Oba) uses a static permittivity of 8.3 to 11.3 by axis.", "Each charge's spin was chosen at a k-point that splits degenerate levels, and in PBEsol unless another came close there, so a higher one may be the true one. Only its likeliest places were calculated, so a lower one may have been missed. Only the nearest neighbours are listed, so longer bonds may be left out.", "The remaining notes are on the crystal's structure and ground state.", "The gap in r²SCAN is typically 20 to 30% too narrow, by our tests."], "caution": "Some of these results are doubtful; see the notes after them.", "structure": {"cell": {"a": 20.171, "b": 8.422, "c": 9.659, "beta": 100.04}, "sites": [["Zn", "8f", 0.0158, 0.1853, 0.0377], ["Zn", "8f", 0.164, 0.3152, 0.1651], ["Zn", "8f", 0.1845, 0.3136, 0.7078], ["As", "8f", 0.0684, 0.4832, 0.8679], ["As", "8f", 0.0984, 0.0017, 0.3135], ["As", "8f", 0.2408, 0.0186, 0.539], ["O", "4e", 0, 0.5942, 0.25], ["O", "8f", 0.0315, 0.0123, 0.8956], ["O", "8f", 0.0517, 0.3473, 0.4411], ["O", "8f", 0.0861, 0.3337, 0.984], ["O", "8f", 0.0925, 0.1597, 0.2056], ["O", "8f", 0.1159, 0.1611, 0.7331], ["O", "8f", 0.1306, 0.4986, 0.7728], ["O", "8f", 0.1603, 0.0617, 0.4535], ["O", "8f", 0.2071, 0.4916, 0.5785], ["O", "8f", 0.2372, 0.1544, 0.1243], ["O", "8f", 0.2443, 0.3263, 0.3517]], "relaxed_in": "r²SCAN", "starting_structure": "a measured one from the Crystallography Open Database"}, "values": {"host_band_gap_eV": 4.19, "stable_charges": [2, 1, 0, -2], "further_charges_may_be_stable": true, "transition_levels": [{"charges": "+2/+1", "above_valence_band_eV": 1.13, "below_conduction_band_eV": 3.07}, {"charges": "+1/0", "above_valence_band_eV": 2.0, "below_conduction_band_eV": 2.19}, {"charges": "0/-2", "above_valence_band_eV": 2.07, "below_conduction_band_eV": 2.13}]}, "ground_state": {"method": "r²SCAN", "program": "our DFT code", "energy_above_hull_meV_per_atom": 0, "magnetic_order": "none"}, "notes_on_the_results": {"notes": ["VASP then ran HSE06 on five of the defect's structures and on the perfect cell, with the atoms held. Those are the states that were stable in r²SCAN or might become so, and the hybrid hasn't tested any other charge. The valence-band top is the perfect cell's highest level, moved by r²SCAN's step from its k-point to the true top, and the gap of 4.2 eV is HSE06's by our DFT code.", "As the Fermi level rises through the gap, the defect's charge goes from +2 to +1, then 0, then −2. (+2/+1) lies 1.13 eV above the valence-band top and 3.07 eV below the conduction-band bottom. (+1/0) lies 2.00 eV above the valence-band top and 2.19 eV below the conduction-band bottom. (0/−2) lies 2.07 eV above the valence-band top and 2.13 eV below the conduction-band bottom. It takes more than one electron at once, but there the charge −1 lies 0.02 eV higher, so near that a negative U isn't shown.", "Counting from the valence-band top, the study from r²SCAN's energies, in the same gap, has (+2/+1) at 1.14 eV; (+1/−1) unsettled at 1.83 eV; (−1/−2) at 2.17 eV. That study's energy at a charge of −1 isn't plain r²SCAN's, whose self-interaction tends to spread a carrier. The trapped hole's energy is taken from its orbital, as calculated in the same structure without that carrier.", "At a charge of −2, it has 2 As at 1.76 to 1.97 Å and 1 Zn at 2.11 Å. At a charge of 0, it has 1 O at 1.56 Å and 1 As at 1.84 Å. At a charge of +1, with one unpaired electron and 97% of the atoms' spin on two O, it has 1 O at 1.31 Å, and one As atom has moved 0.9 Å away from it. At a charge of +2, with two unpaired electrons and 95% of the atoms' spin on two O, it has 1 O at 1.24 Å, and one As atom has moved 1.2 Å away from it.", "At a charge of +2, HSE06 leaves a force of 2.1 eV/Å, net of any in the perfect cell, on an atom, so that state might gain up to some tenths of an eV by relaxing. With self-interaction taken out, the study in r²SCAN traps a hole 2.17 eV from the valence-band top, at a charge of −1. Methods can differ by half an eV or more on such a carrier, even on one structure.", "HSE06 often makes so wide a gap too narrow, by a few tenths of an eV or, in the widest, by over 2 eV, so levels may lie further from one edge or both than is given, and one just inside the true gap may be missed."]}, "run_times": {"this_property": ["Our DFT code, r²SCAN single point (66 atoms, 15 k-points): 12 s on 16 vCPUs (AMD EPYC).", "Our DFT code, HSE06 single point with band energies (66 atoms, 9 k-points, bands at 1 k-point): 3.9 min on 32 vCPUs (AMD EPYC).", "Our DFT code, r²SCAN single point with band energies (66 atoms, 30 k-points, bands at 4 k-points): 25 s on 16 vCPUs (AMD EPYC).", "Our DFT code, r²SCAN DFPT Γ-point phonons, permittivity and Born charges with their ground state (66 atoms, 30 k-points, further k-points of its own for the field's response): 12 min on 16 vCPUs (AMD EPYC).", "pydefect, finite-size charge corrections, 29 runs: 2 to 9 s each on 4 vCPUs (AMD EPYC), summing to 96 s.", "Its runs, timed or not, include those on the perfect crystal, and the semilocal search for the defect's structures."]}}